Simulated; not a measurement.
{"formula": "Ta5Cr4Fe", "space_group": "P4/mmm", "property": "relaxed structure and formation energy", "method": {"name": "r²SCAN", "program": "our DFT code", "known_error": "On magnetic metals in our tests, it missed measured formation enthalpies by 0.08 eV per atom and volumes by 2% on average. Its competing phases and elements may have used any of our builds. Put on one zero, their energies agreed within 0.13 meV per atom in nine of ten, but about one magnetic run in fifty ended in another state."}, "notes": ["A learned potential took the relaxation's first steps, and DFT finished it. No distortion of lower symmetry was looked for, except any that an order of spins or orbitals brings, so the crystal may be unstable against one.", "The values with spin–orbit coupling rest on a further run, with no atom moved and the spins started along c. All the others leave it out. In our tests on six compounds, our DFT code and VASP differed by 0.01 eV per atom on average in the coupling's effect on the formation energy.", "The hull is built from a list of measured and predicted phases of these elements, in the same method. Most of those were relaxed by a learned potential and then loosely by DFT, which in a few left the potential's cell as it was.", "In our tests the cohesive energies of 22 transition metals missed by 0.4 eV per atom on average, and a compound carries its elements' errors in proportion.", "The states at the Fermi level are averaged over about 0.1 eV.", "A label such as Ta1 counts that element's sites, in the structure's order.", "The formation energy is relative to bcc Ta, antiferromagnetic bcc Cr and ferromagnetic bcc Fe.", "Our list of phases has no other structure of this formula, so none was compared.", "r²SCAN puts the magnetic metals Cr, Fe and Co too low in energy beside many of their compounds, so one that has been made can seem unstable, most of all where that element is among its competing phases. In our tests, the formation energies of CoSb, Co₂P, Zr₂Co, HfCo₂, FeGe, FeSi and Cr₃Si lay about 0.1 to 0.2 eV per atom above measured ones, but those of Pt's alloys with Cr or Fe (CrPt₃, FePt, FePt₃ and Fe₃Pt) lay about as far below.", "r²SCAN can give a metal moments that are too large, or that the real one lacks, and can choose the wrong order."], "caution": "Some of these results are doubtful; see the notes after them.", "structure": {"cell": {"a": 3.081, "c": 15.47}, "sites": [["Ta", "1a", 0, 0, 0], ["Ta", "2g", 0, 0, 0.2022], ["Ta", "2g", 0, 0, 0.4015], ["Cr", "2h", 0.5, 0.5, 0.1013], ["Cr", "2h", 0.5, 0.5, 0.3021], ["Fe", "1d", 0.5, 0.5, 0.5]], "relaxed_in": "r²SCAN", "before_relaxation": {"source": "a calculated one from the Alexandria database", "space_group": "P4/mmm", "cell": {"a": 3.089, "c": 15.441}, "sites": [["Ta", "1a", 0, 0, 0], ["Ta", "2g", 0, 0, 0.2016], ["Ta", "2g", 0, 0, 0.4008], ["Cr", "2h", 0.5, 0.5, 0.1004], ["Cr", "2h", 0.5, 0.5, 0.3025], ["Fe", "1d", 0.5, 0.5, 0.5]]}}, "values": {"formation_energy_eV_per_atom": 0.043, "energy_above_hull_meV_per_atom": 66, "cohesive_energy_eV_per_atom": 5.8, "band_gap_eV": 0.0, "states_at_fermi_level_per_eV_per_atom": 0.64, "unenhanced_sommerfeld_coefficient_mJ_per_K2_per_mol_of_atoms": 1.5, "density_g_per_cm3": 13.21, "volume_Å3_per_atom": 14.69, "magnetic_order": "antiferromagnetic", "kind_of_order_is_decided_in_this_method": false, "net_moment_μB_per_formula_unit": 0.0, "formation_energy_with_spin_orbit_eV_per_atom": 0.03, "band_gap_with_spin_orbit_eV": 0.0, "states_at_fermi_level_with_spin_orbit_per_eV_per_atom": 0.65, "dimensions_of_bonding": 3, "is_polar": false, "nearest_neighbours_Å": {"Ta–Fe": 2.66, "Ta–Cr": 2.67}, "neighbours": {"Ta1": "8 Cr at 2.68 Å and 6 Ta (4 at 3.08 and 2 at 3.13 Å)", "Ta2": "8 Cr (4 at 2.67 and 4 at 2.68 Å) and 6 Ta (5 at 3.08 and 1 at 3.13 Å)", "Ta3": "4 Fe at 2.66 Å, 4 Cr at 2.67 Å and 6 Ta (1 at 3.05 and 5 at 3.08 Å)", "Cr1": "8 Ta at 2.68 Å and 6 Cr (4 at 3.08, 1 at 3.11 and 1 at 3.14 Å)", "Cr2": "8 Ta at 2.67 Å, 1 Fe at 3.06 Å and 5 Cr (4 at 3.08 and 1 at 3.11 Å)", "Fe": "8 Ta at 2.66 Å, 2 Cr at 3.06 Å and 4 Fe at 3.08 Å"}, "lowest_mixture_of_other_formulas": [{"formula": "Cr", "share_of_atoms": 0.4}, {"formula": "Ta", "space_group": "P-42_1m", "share_of_atoms": 0.383, "formation_energy_eV_per_atom": -0.01, "lies_below_the_elements_reference": true, "structure_is_from": "the Materials Project"}, {"formula": "Ta7Fe6", "space_group": "R-3m", "share_of_atoms": 0.217, "formation_energy_eV_per_atom": -0.089, "structure_is_from": "the Materials Project"}], "energy_above_that_mixture_meV_per_atom": 66}, "notes_on_the_results": {"notes": ["The magnetic order is undecided, since the lowest states are too close to rank with confidence."]}, "run_times": {"relaxation_and_ground_state": ["The learned potential PET-OMat, first guess at the structure, which DFT may not use (10 atoms): 12 s on 4 vCPUs (AMD EPYC).", "Our DFT code, r²SCAN single point, 21 runs (10 atoms): from 9 s (64 k-points, spin-polarised) to 2.1 min (324 k-points, spin-polarised, light settings) on 4 vCPUs (AMD EPYC), summing to 11 min.", "Our DFT code, r²SCAN single point, 18 runs (spin-polarised): from 11 s (20 atoms, 162 k-points, light settings) to 77 s (20 atoms, 200 k-points, light settings) on 16 vCPUs (AMD EPYC), summing to 10 min.", "Our DFT code, r²SCAN relaxation, 5 runs (spin-polarised): from 15 s (10 atoms, 288 k-points, 5 steps) to 30 s (20 atoms, 144 k-points, 5 steps) on 16 vCPUs (AMD EPYC), summing to 1.7 min.", "Our DFT code, r²SCAN single point, 5 runs (20 atoms, spin-polarised, light settings): from 32 s to 84 s (both of those: 200 k-points) on 16 vCPUs (AMD EPYC), summing to 3.8 min.", "Our DFT code, r²SCAN single point (10 atoms, 288 k-points, spin-polarised, light settings): 59 s on 4 vCPUs (AMD EPYC).", "Our DFT code, r²SCAN single point with band energies (20 atoms, 288 k-points, bands at 120 k-points, spin-polarised): 46 s on 16 vCPUs (AMD EPYC).", "Our DFT code, r²SCAN single point with density of states (20 atoms, 98 k-points, 784-point k-mesh for the density of states, spin-polarised): 35 s on 16 vCPUs (AMD EPYC).", "Our DFT code, r²SCAN+SOC single point with density of states (20 atoms, 98 k-points, 784-point k-mesh for the density of states): 2.4 min on 16 vCPUs (AMD EPYC).", "Together these used 6.0 vCPU-hours."]}}